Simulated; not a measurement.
{"formula": "CoAl2", "space_group": "Fddd", "property": "orbital make-up of the electronic states", "method": {"name": "r²SCAN, with Löwdin's projections of the states", "program": "our DFT code", "known_error": "In our tests on 61 crystals, our DFT code and VASP agreed within 0.05 eV on a centre and 1 point on a share nine times in ten, but another choice of orbitals often changes a share by 10 to 60% of itself, and typically moves a centre by 0.1 eV, or by 0.3 for an early metal's d and 0.7 for a metal's p."}, "notes": ["Our DFT code projects the states on free atoms' orbitals, made orthogonal by Löwdin's method, and our own script averages over energy, so counts and shares are approximate.", "A shell's centre is the mean energy of the middle 80% of its filled states, over all its element's atoms, and its marks are the means around their 10% and 90% points. Its count includes its share of the bonds, so a formally empty shell has one too.", "Energies are from the Fermi level, and states are counted down to −12 eV, or −17 for Al 3p. A shell may have gaps between its marks, so its centre is a mean and needn't be a level. Weight in a distant band can pull a mark far out, and the centre too.", "Densities of states are of both spins, and are converged to about 5%, except beside narrow peaks and in dips. Those at the Fermi level are averaged over about 0.1 eV, so beside a steep edge they take in its tail.", "The rest of the states lies in shells that aren't named, such as most elements' outer s, or in no orbital, as between the atoms. Most metals' empty p shells aren't projected on, so their neighbours' counts and shares take in part of that weight.", "The remaining notes are on the crystal's structure and ground state.", "r²SCAN puts the magnetic metals Cr, Fe and Co too low in energy beside many of their compounds, so one that has been made can seem unstable, most of all where that element is among its competing phases."], "caution": "The crystal's structure or ground state is in some doubt; see the notes after the results.", "structure": {"origin_choice": 2, "cell": {"a": 4.668, "b": 8.682, "c": 16.023}, "sites": [["Co", "16g", 0.125, 0.125, 0.2541], ["Al", "16f", 0.125, 0.2799, 0.125], ["Al", "16g", 0.125, 0.125, 0.5326]], "relaxed_in": "r²SCAN", "starting_structure": "a guess, made by putting other elements into another crystal's structure, and relaxing or resizing it with learned potentials"}, "values": {"filled_shells": {"Co 3d": {"electrons_per_atom": 8.1, "centre_eV": -1.78, "lower_mark_eV": -3.6, "upper_mark_eV": -0.4}, "Al 3p": {"electrons_per_atom": 2.1, "centre_eV": -4.05, "lower_mark_eV": -8.2, "upper_mark_eV": -1.0}}, "states_at_the_fermi_level_per_eV_per_atom": 0.5, "mean_states_per_eV_per_atom_in_ranges_from_the_fermi_level": {"−1.5 to 0 eV": 0.82, "−0.3 to 0 eV": 0.66, "0 to 0.3 eV": 0.41, "0 to 1.5 eV": 0.38}, "shares_at_the_fermi_level_percent": {"Co 3d": 58, "Al 3p": 31, "the rest": 11}, "states_at_the_fermi_level_per_eV_per_atom_of_its_element": {"Co 3d": 0.87, "Al 3p": 0.24}}, "ground_state": {"method": "r²SCAN", "program": "our DFT code", "energy_above_hull_meV_per_atom": 95, "magnetic_order": "none"}, "notes_on_the_results": {"notes": ["Within 1.5 eV of the Fermi level the density of states, per eV and atom and averaged over about 0.1 eV, is highest (1.42) at −0.40 eV. It stays above half of that from −0.72 to −0.18 eV. Within 1.5 eV of the Fermi level it is lowest (0.32) at +0.35 eV.", "The remaining notes are on the crystal's structure and ground state.", "Another structure of this formula, one from Alexandria in space group Fd-3m, lies 50 meV per atom below the crystal."]}, "run_times": {"this_property": ["Our DFT code, r²SCAN single point with density of states (12 atoms, 9×9×9 k-mesh, 17×17×17 k-mesh for the density of states): 64 s on 16 vCPUs (Intel Xeon)."]}}